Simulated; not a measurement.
{"formula": "ZnIn2Se2S2", "space_group": "C2", "property": "refractive index and optical absorption", "method": {"name": "r²SCAN+rVV10 by independent particles, moved to HSE06's gap, without excitons, local fields, phonons or spin–orbit coupling", "program": "dft", "known_error": "In our tests on 54 crystals with direct gaps over 1.2 eV, it missed the refractive index measured below the gap by 3% on average, while Abbe numbers were about a quarter too high, and absorption near the edge was often only half the measured."}, "notes": ["The onsets share the error of HSE06's gap. In our tests on 150 semiconductors to which it gave 1 to 4 eV, HSE06 missed the measured gap by 0.3 eV on average, and was up to about 1 eV too narrow in ionic ones.", "The remaining notes are on the crystal's structure and ground state.", "The gap in r²SCAN+rVV10 is typically 20 to 30% too narrow, by our tests."], "values": {"refractive_index_at_long_wavelengths": 2.49, "electronic_permittivity": 6.21, "refractive_index_at_589_nm": 2.73, "refractive_index_at_589_nm_by_polarisation": {"along b": 2.67, "nearly perpendicular to the ab plane": 2.7, "at 4° from a": 2.82}, "birefringence_at_long_wavelengths": 0.063, "birefringence_at_589_nm": 0.149, "abbe_number": null, "onset_of_direct_absorption_at_1_per_μm_eV": 2.27, "onset_above_band_gap_eV": 0.13, "onset_of_direct_absorption_at_10_per_μm_eV": 3.29, "direct_absorption_at_589_nm_per_μm": 0, "efficiency_of_an_ideal_solar_cell_0.5_μm_thick_by_direct_absorption_percent": 16.8}, "structure": {"cell": {"a": 7.849, "b": 11.291, "c": 5.585, "beta": 134.44}, "sites": [["Zn", "2a", 0, 0, 0], ["In", "2a", 0, 0.503, 0], ["In", "2b", 0, 0.7586, 0.5], ["Se", "4c", 0.2104, 0.1372, 0.477], ["S", "4c", 0.2469, 0.3772, 0.9741]], "relaxed_in": "r²SCAN+rVV10", "starting_structure": "a calculated one from the Open Quantum Materials Database"}, "ground_state": {"method": "r²SCAN+rVV10", "program": "dft", "energy_above_hull_meV_per_atom": 20, "magnetic_order": "none"}, "notes_on_the_results": {"notes": ["Every transition is moved up by 0.52 eV, which makes the least direct gap 2.14 eV, as in HSE06. That is also its band gap.", "The transition across r²SCAN+rVV10's least direct gap, at Γ, is allowed: its Kane energy 2|p|²/m is 2.97 eV, as a mean over polarisations.", "Some polarisation reaches 1 per μm at 2.16 eV, and at 2.37 eV all of them do, a spread of 0.20 eV. The first polarisation lies at 16° from a and the last along b, 90° apart.", "Up to 9 eV, the mean ε₂, smoothed, has a peak of 11 at 6.1 eV.", "The mean index rises by 0.1933 from 656 to 486 nm, for an Abbe number of 9.0, which doesn't count, since the crystal absorbs at or near those wavelengths.", "Sunlight (AM1.5G) offers 11.6 mA/cm² above the band gap of 2.14 eV, of which a film 500 nm thick on a mirror, with no reflection at its front, absorbs 9.9. With only the radiative loss of a perfect absorber with that gap, a film's efficiency would be 16.8%."]}, "run_times": {"this_property": ["HSE06 single point with band energies (7 atoms, 48 k-points, bands at 2 k-points): 28 s on 16 vCPUs (AMD EPYC).", "r²SCAN+rVV10 single point with independent-particle optics, 2 runs (7 atoms, 96 k-points): 29 s (1 k-point for the optics, 13 empty bands) and 4.8 min (33 empty bands) on 4 vCPUs (AMD EPYC).", "Together these used 29 vCPU-minutes."]}}